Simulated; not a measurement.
{"series": "addition to dangling bonds, as the face changes (reaction: GeH₂(g) → GeH₂*; crystal: Si; cover of the other sites: H)", "what_changes": "the face", "about": "These values are gathered from the members' own records, and the series may have further members that aren't given here. A pair of members is compared in the methods that have both. The methods disagree on it if two put it in opposite orders, each by more than any stated margin, and it's otherwise too close to tell if one is within that margin. Signs are counted likewise. A percentage is null where the mean size is within the margin. Agreement between methods doesn't show that they're right.", "quantities": [{"quantity": "the reaction energy, in eV", "methods_and_checks": [{"for": ["(001)-2×1 with rebonded SB steps, at two neighbouring rebonded atoms at a step's foot (bare Si and bare Si)", "(001)-2×1 with unrebonded SB steps, at two neighbouring atoms of a step's edge (bare Si and bare Si)"], "about": "Plane-wave PAW DFT on slabs in the DFT code, with no zero-point terms. A learned potential proposed the structures, r²SCAN+rVV10 converged them, and any other method is a single point on those. This sort of step missed our check against measurements. Against the measured activation energy of acetylene's sticking on Si(001), with zero-point terms added and the lowest of our mechanisms, r²SCAN+rVV10 was 0.50 eV too low (311% of its size). On the same structures the error was 0.48 eV (302%) in HSE06-D3(BJ), 0.41 eV (255%) in rev-vdW-DF2, 0.01 eV (6%) in RPBE. An apparent activation energy of sticking is only a rough measure of the saddle's energy from the gas. RPBE has no dispersion term, so can put a state that dispersion binds, as it does a large adsorbed molecule, far too high. The methods' agreement is therefore also counted without it."}, {"for": ["(001)-2×1, at the two atoms of one dimer (bare Si and bare Si)", "(110), at two bonded surface atoms (bare Si and bare Si)"], "about": "Plane-wave PAW DFT on slabs in the DFT code, with no zero-point terms. A learned potential proposed the structures, r²SCAN+rVV10 converged them, and any other method is a single point on those. This sort of step missed our check against measurements. Against the measured activation energy of acetylene's sticking on Si(001), with zero-point terms added and the lowest of our mechanisms, r²SCAN+rVV10 was 0.50 eV too low (311% of its size). On the same structures the error was 0.48 eV (302%) in HSE06-D3(BJ), 0.41 eV (255%) in rev-vdW-DF2, 0.01 eV (6%) in RPBE. An apparent activation energy of sticking is only a rough measure of the saddle's energy from the gas. RPBE has no dispersion term, so can put a state that dispersion binds, as it does a large adsorbed molecule, far too high. The methods' agreement is therefore also counted without it. A value “on a cluster” is a hybrid's on the slab, corrected to the named method on a cluster that is cut from it, and so isn't independent of that hybrid's."}], "members": [{"member": "(001)-2×1 with rebonded SB steps, at two neighbouring rebonded atoms at a step's foot (bare Si and bare Si)", "note": "Its own record lists a doubt.", "r²SCAN+rVV10": -3.5, "HSE06-D3(BJ)": -3.54, "rev-vdW-DF2": -3.31, "RPBE": -2.91}, {"member": "(001)-2×1 with unrebonded SB steps, at two neighbouring atoms of a step's edge (bare Si and bare Si)", "note": "Its own record lists a doubt.", "r²SCAN+rVV10": -3.4, "HSE06-D3(BJ)": -3.48, "rev-vdW-DF2": -3.2, "RPBE": -2.61}, {"member": "(001)-2×1, at the two atoms of one dimer (bare Si and bare Si)", "r²SCAN+rVV10": -3.23, "CCSD(T) on a cluster": -2.99, "HSE06-D3(BJ)": -3.18, "rev-vdW-DF2": -2.78, "RPBE": -2.4, "ωB97M-V on a cluster": -2.91}, {"member": "(110), at two bonded surface atoms (bare Si and bare Si)", "r²SCAN+rVV10": -2.92, "CCSD(T) on a cluster": -2.69, "HSE06-D3(BJ)": -2.86, "rev-vdW-DF2": -2.46, "RPBE": -2.07, "ωB97M-V on a cluster": -2.58}], "agreement": {"margin": 0.03, "all methods but RPBE and CCSD(T) on a cluster and ωB97M-V on a cluster": {"on_each_member's_sign": {"agree": 4, "disagree": 0}, "on_each_pair's_order": {"agree": 6, "disagree": 0}}, "all methods": {"on_each_member's_sign": {"agree": 4, "disagree": 0}, "on_each_pair's_order": {"agree": 6, "disagree": 0}}, "HSE06-D3(BJ) against r²SCAN+rVV10": {"on_each_member's_sign": {"agree": 4, "disagree": 0}, "on_each_pair's_order": {"agree": 6, "disagree": 0}, "mean_difference": -0.0025, "mean_absolute_difference_as_percent_of_the_mean_size": 1.8, "mean_absolute_difference_in_changes_between_members_as_percent_of_their_mean_size": 26.7}, "rev-vdW-DF2 against r²SCAN+rVV10": {"on_each_member's_sign": {"agree": 4, "disagree": 0}, "on_each_pair's_order": {"agree": 6, "disagree": 0}, "mean_difference": 0.325, "mean_absolute_difference_as_percent_of_the_mean_size": 10.0, "mean_absolute_difference_in_changes_between_members_as_percent_of_their_mean_size": 55.5}, "RPBE against r²SCAN+rVV10": {"on_each_member's_sign": {"agree": 4, "disagree": 0}, "on_each_pair's_order": {"agree": 6, "disagree": 0}, "mean_difference": 0.765, "mean_absolute_difference_as_percent_of_the_mean_size": 23.4, "mean_absolute_difference_in_changes_between_members_as_percent_of_their_mean_size": 42.9}, "CCSD(T) on a cluster against r²SCAN+rVV10": {"on_each_member's_sign": {"agree": 2, "disagree": 0}, "on_each_pair's_order": {"agree": 1, "disagree": 0}, "mean_difference": 0.235, "mean_absolute_difference_as_percent_of_the_mean_size": 7.6, "mean_absolute_difference_in_changes_between_members_as_percent_of_their_mean_size": 3.2}, "ωB97M-V on a cluster against r²SCAN+rVV10": {"on_each_member's_sign": {"agree": 2, "disagree": 0}, "on_each_pair's_order": {"agree": 1, "disagree": 0}, "mean_difference": 0.33, "mean_absolute_difference_as_percent_of_the_mean_size": 10.7, "mean_absolute_difference_in_changes_between_members_as_percent_of_their_mean_size": 6.5}}}]}